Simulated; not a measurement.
{"formula": "Ni2Ge3S3", "space_group": "R-3", "property": "relaxed structure and formation energy", "method": {"name": "r²SCAN", "program": "dft", "known_error": "On magnetic metals in our tests, it missed measured formation enthalpies by 0.08 eV per atom and volumes by 2% on average. Its competing phases and elements may have used any of our builds. Put on one zero, their energies agreed within 0.13 meV per atom in nine of ten, but about one magnetic run in fifty ended in another state."}, "notes": ["A learned potential took the relaxation's first steps, and DFT finished it. No distortion of lower symmetry was looked for, except any that an order of spins or orbitals brings, so the crystal may be unstable against one.", "The hull is built from a list of measured and predicted phases of these elements, in the same method. Most of those were relaxed by a learned potential and then loosely by DFT, which in a few left the potential's cell as it was.", "In our tests the cohesive energies of 22 transition metals missed by 0.4 eV per atom on average, and a compound carries its elements' errors in proportion.", "The states at the Fermi level are averaged over about 0.1 eV.", "A label such as Ni1 counts that element's sites, in the structure's order.", "Our list of phases has no other structure of this formula, so none was compared.", "r²SCAN can give a metal moments that are too large, or that the real one lacks, and can choose the wrong order."], "structure": {"cell": {"a": 11.553, "c": 14.165}, "sites": [["Ni", "6c", 0, 0, 0.2454], ["Ni", "18f", 0.0002, 0.4994, 0.7557], ["Ge", "18f", 0.0152, 0.8353, 0.337], ["Ge", "18f", 0.0545, 0.4547, 0.6025], ["S", "18f", 0.0238, 0.8383, 0.8341], ["S", "18f", 0.0524, 0.4542, 0.0969]], "relaxed_in": "r²SCAN", "before_relaxation": {"source": "a calculated one from the Alexandria database", "space_group": "R-3", "cell": {"a": 11.631, "c": 14.189}, "sites": [["Ni", "6c", 0, 0, 0.2446], ["Ni", "18f", 0.0006, 0.4986, 0.7568], ["Ge", "18f", 0.0141, 0.8349, 0.3372], ["Ge", "18f", 0.0553, 0.4538, 0.6032], ["S", "18f", 0.0221, 0.8382, 0.8331], ["S", "18f", 0.0526, 0.452, 0.0974]]}}, "values": {"formation_energy_eV_per_atom": -0.328, "energy_above_hull_meV_per_atom": 61, "cohesive_energy_eV_per_atom": 4.05, "band_gap_eV": 0.0, "states_at_fermi_level_per_eV_per_atom": 0.41, "unenhanced_sommerfeld_coefficient_mJ_per_K2_per_mol_of_atoms": 0.97, "density_g_per_cm3": 5.25, "volume_Å3_per_atom": 17.06, "magnetic_order": "ferromagnetic", "kind_of_order_is_decided_in_this_method": true, "net_moment_μB_per_formula_unit": 1.48, "dimensions_of_bonding": 3, "is_polar": false, "nearest_neighbours_Å": {"Ni–S": 2.31, "Ni–Ge": 2.37}, "neighbours": {"Ni1": "3 S at 2.31 Å and 3 Ge at 2.38 Å", "Ni2": "3 S (1 at 2.31, 1 at 2.35 and 1 at 2.36 Å) and 3 Ge (2 at 2.37 and 1 at 2.39 Å)", "Ge1": "2 Ni at 2.37 and 2.38 Å and 2 S at 2.37 and 2.50 Å [2 more S at 3.10 to 3.19 Å]", "Ge2": "2 Ni at 2.37 and 2.39 Å and 2 S at 2.37 and 2.50 Å [1 more S at 3.11 Å]", "S1": "2 Ni at 2.31 and 2.36 Å and 2 Ge at 2.37 and 2.50 Å", "S2": "2 Ni at 2.31 and 2.35 Å and 2 Ge at 2.37 and 2.50 Å"}, "shortest_distances_of_other_pairs_Å": {"Ge–Ge": 3.13, "Ni–Ni": 4.0}, "lowest_mixture_of_other_formulas": [{"formula": "NiGeS", "space_group": "Pmn2_1", "share_of_atoms": 0.75, "formation_energy_eV_per_atom": -0.418, "structure_is_from": "our own calculations"}, {"formula": "GeS2", "space_group": "P2_1/c", "share_of_atoms": 0.188, "formation_energy_eV_per_atom": -0.402, "structure_is_from": "the Materials Project"}, {"formula": "Ge", "share_of_atoms": 0.062}], "energy_above_that_mixture_meV_per_atom": 61}, "notes_on_the_results": {"notes": ["Through its 3 S, each Ni shares corners with 3 Ni (Ni–S–Ni 118°). That count leaves out Ge.", "The formation energy is relative to ferromagnetic fcc Ni, diamond Ge and orthorhombic S₈."]}, "run_times": {"relaxation_and_ground_state": ["The learned potential PET-OMat, first guess at the structure, which DFT may not use (32 atoms): 8 s on 4 vCPUs (Intel Xeon).", "r²SCAN single point, 19 runs: from 12 s (32 atoms, 54 k-points, light settings) to 3.9 min (64 atoms, 108 k-points, spin-polarised) on 16 vCPUs, summing to 24 min.", "r²SCAN relaxation, 4 runs: from 27 s (32 atoms, 81 k-points, 5 steps) to 6.0 min (64 atoms, 40 k-points, spin-polarised, 5 steps) on 16 vCPUs, summing to 10 min.", "r²SCAN single point (32 atoms, 54 k-points, spin-polarised, light settings): 5.7 min on 16 vCPUs (Intel Xeon).", "r²SCAN single point with band energies, 2 runs (32 atoms, 6×6×6 k-mesh, spin-polarised): 89 s (bands at 18 k-points) and 4.2 min (bands at 78 k-points) on 16 vCPUs (Intel Xeon).", "Together these used 12 vCPU-hours."]}}